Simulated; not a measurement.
{"formula": "BaZn2As2", "space_group": "Pnma", "property": "large polarons", "method": {"name": "r²SCAN, by Fröhlich's model and Feynman's solution of it, from the band masses, the Born charges and the vibrations at Γ", "program": "dft", "known_error": "In our tests on six simple semiconductors and halides, the electrons' coupling lay within 20% of the value that follows from measurements in five (listed by Devreese, arXiv:cond-mat/0004497) and was half of it in CuCl (whose measured phonon we took from memory), and holes, edges of d or f bands and compounds of Pb, Bi or Po weren't tested."}, "notes": ["Spin–orbit coupling is left out. Where an edge is made of the levels of As, other than s levels, it can change that carrier's mass severalfold, and the other values change with the mass.", "Masses are in electron masses, at the polar phonons' energy from each band edge, and α is the Fröhlich coupling. The model leaves out short-range forces, which can trap a carrier whatever its α."], "caution": "Some of these results are doubtful; see the notes after them.", "structure": {"cell": {"a": 10.032, "b": 4.246, "c": 10.874}, "sites": [["Ba", "4c", 0.247, 0.25, 0.3262], ["Zn", "4c", 0.048, 0.25, 0.6172], ["Zn", "4c", 0.099, 0.25, 0.0505], ["As", "4c", 0.3504, 0.25, 0.0399], ["As", "4c", 0.4788, 0.25, 0.6595]], "relaxed_in": "r²SCAN", "starting_structure": "a measured one from the Crystallography Open Database"}, "values": {"electron_frohlich_coupling": 0.601, "electron_polaron_binding_meV": 13, "electron_polaron_mass_m_e": 0.38, "hole_frohlich_coupling": 0.54, "hole_polaron_binding_meV": 12, "hole_polaron_mass_m_e": 0.35, "mean_longitudinal_polar_phonon_meV": 21}, "ground_state": {"method": "r²SCAN", "program": "dft", "energy_above_hull_meV_per_atom": 0, "magnetic_order": "none"}, "notes_on_the_results": {"notes": ["ε∞ is 12.49 and ε₀ is 22.7, and 1/ε∞ − 1/ε₀, as a mean over directions, is 0.0359. The longitudinal polar modes that screen most lie between 12 and 28 meV.", "Electrons, at Γ: the conductivity mass is 0.33, and α uses ⟨√m⟩² = 0.41. Summed over the polar modes, α is 0.60, and with a mean phonon of 21 meV the length √(ħ/2mω) is 20.8 Å. The polaron is bound by 12.9 meV, and its mass is 0.38. With the band's anisotropy, the coupling adds to the polaron's mass, to first order, as α = 0.74 would in a round band. By direction and band, the masses run from about 0.15 to 0.93 or more, so one mass stands for them only roughly.", "Holes, at Γ: the conductivity mass is 0.31, and α uses ⟨√m⟩² = 0.37. Summed over the polar modes, α is 0.54, and with a mean phonon of 22 meV the length √(ħ/2mω) is 21.9 Å. The polaron is bound by 11.8 meV, and its mass is 0.35. With the band's anisotropy, the coupling adds to the polaron's mass, to first order, as α = 0.82 would in a round band. By direction and band, the masses run from about 0.081 to 1.2 or more, so one mass stands for them only roughly.", "Each band within 0.12 eV of an edge is calculated out to 0.4 Å⁻¹ from it, and interpolated smoothly between the calculated directions. The conductivity mass is from the carriers' mean squared speed in those bands, by Boltzmann's weights. Their kT is set to two fifths of the phonons' energy, so that a parabolic band's current would be carried at that energy.", "For the coupling and the range of masses, a band is taken as a parabola in each direction, which understates α and the polaron's mass where it flattens further out. Where it doesn't reach the phonons' energy, the parabola is fitted where it comes nearest to that, and is rough. In the coupling, a split-off band counts by its Boltzmann factor at 300 K, or is left out if it's over 0.04 eV away and flat in some direction. A polaron's mass is the conductivity mass times the factor that Feynman's whole solution gives for the ellipsoid that best fits its band.", "With so narrow a calculated gap, ε∞ and a light band's mass can be far off, and the polarons' values with them.", "The remaining notes are on the crystal's structure and ground state.", "Learned potentials relaxed some other structures of this formula and put them higher, and DFT didn't calculate them, so one may still be lower.", "At its size, the gap in r²SCAN is typically 20 to 40% too narrow, by our tests, and can be under half the real one."]}, "run_times": {"this_property": ["r²SCAN DFPT Γ-point phonons, permittivity and Born charges with their ground state (20 atoms, 84 k-points, further k-points of its own for the field's response): 4.3 min on 16 vCPUs (AMD EPYC).", "r²SCAN single point with band energies (20 atoms, 60 k-points, bands at 56 k-points): 23 s on 16 vCPUs (AMD EPYC).", "Together these used 74 vCPU-minutes."]}}